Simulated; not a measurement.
{"formula": "MgMnSi2O6", "space_group": "C2/c", "property": "surface energy and band edges", "of": {"face": "(0 0 1)", "termination": "O, with O at 0.10 Å and SiO at 0.30 Å beneath it as cut"}, "method": {"name": "r²SCAN+U (U = 1.7 eV on Mn) on a slab, with HSE06 for the band edges that are marked so", "program": "dft", "known_error": "Magnets with a gap are untested, and on ten faces of other crystals ionisation energies were on average 0.8 eV too low in r²SCAN and 0.4 eV off in HSE06, and up to 1.7 and 1.1 too low. No slab in those tests had a U."}, "notes": ["The cut parts groups that share a corner in the crystal, and leaves the bridging O on only one of them. Such a face may bond again in a way that wasn't found, and lie much lower.", "The slab was started in the crystal's magnetic order, and no other was tried at the face.", "The band edges are the crystal's own, and leave out the face's states in the gap.", "The moments are sizes, for each element's outermost atoms, however deep those lie. Each is within a sphere whose radius is about 0.4 of its atom's shortest bond, so a change in that bond at the face changes the value by that alone.", "The cut breaks 4.4 Mg–O (2.00 Å), 4.4 Mn–O (2.16 Å) and 4.4 Si–O (1.67 Å) bonds per nm², for the two new faces together.", "With a U, the d or f electrons at a face may have several states, and no other was sought.", "The slab is bare and stoichiometric. A learned potential (PET-OMat) chose its cut and starting positions, from which r²SCAN+U relaxed it, with its middle held. A reconstruction may have been missed.", "The remaining notes are on the crystal's structure and ground state.", "In our tests on oxides of divalent Mn or Ni, the gap in r²SCAN with a U was mostly too narrow, by up to 1.8 eV.", "r²SCAN+U can choose the wrong magnetic order, or give one to a crystal that really has none."], "values": {"surface_energy_J_per_m2": 1.43, "ionisation_energy_eV": 5.68, "electron_affinity_eV": 2.15, "ionisation_energy_hse06_eV": 6.37, "electron_affinity_hse06_eV": 1.83, "gap_at_face_eV": 2.89, "empty_surface_states_below_conduction_bottom_eV": 0.64, "tensile_surface_stress_averaged_over_directions_N_per_m": 3.0, "outer_atoms_move_out_from_slab_middle_A": {"O": -0.42}, "moment_within_spheres_of_topmost_atoms_μB": {"Mn": 4.14}, "their_moment_within_spheres_in_the_crystal_μB": {"Mn": 4.2}}, "structure": {"cell": {"a": 10.208, "b": 8.99, "c": 5.394, "beta": 112.45}, "sites": [["Mg", "4e", 0, 0.2588, 0.25], ["Mn", "4e", 0, 0.8977, 0.25], ["Si", "8f", 0.2065, 0.4125, 0.6916], ["O", "8f", 0.1193, 0.2608, 0.6426], ["O", "8f", 0.1225, 0.0979, 0.1764], ["O", "8f", 0.1542, 0.5261, 0.8768]], "relaxed_in": "r²SCAN+U (U = 1.7 eV on Mn)", "starting_structure": "a calculated one from the Materials Project", "slab": {"atoms": 100, "thickness_A": 24.9, "surface_cell": {"a": 6.8, "b": 6.8, "gamma": 97.3}}}, "ground_state": {"method": "r²SCAN+U", "program": "dft", "energy_above_hull_meV_per_atom": 33, "magnetic_order": "antiferromagnetic"}, "notes_on_the_results": {"notes": ["The remaining notes are on the crystal's structure and ground state.", "The crystal lies 33 meV per atom above another structure of this formula, one from the Materials Project in space group Pbca."]}, "run_times": {"this_property": ["The learned potential PET-OMat, first guess at the structure, which DFT may not use (20 atoms): 13 s on 4 vCPUs (AMD EPYC).", "The learned potential PET-OMat, screening and relaxations of candidate slabs, 3 runs (at most 96 atoms): from 1.9 min (1 face) to 13 min (13 faces) on 16 vCPUs (AMD EPYC), summing to 17 min.", "r²SCAN+U relaxation in a fixed cell, 2 runs (spin-polarised, cell with vacuum, 6 steps): 82 s (60 atoms, 6 k-points) and 2.4 min (40 atoms, 9 k-points) on 4 vCPUs.", "r²SCAN+U single point, 3 runs (spin-polarised): from 24 s (20 atoms, 48 k-points) to 2.5 min (40 atoms, 12 k-points, cell with vacuum) on 4 vCPUs, summing to 3.3 min.", "r²SCAN+U single point (60 atoms, 12 k-points, spin-polarised, cell with vacuum): 4 s on one H100 GPU.", "r²SCAN+U relaxation in a fixed cell, 4 runs (spin-polarised, cell with vacuum): from 59 s (60 atoms, 9 k-points, 5 steps) to 2.3 min (100 atoms, 9 k-points, 5 steps) on 16 vCPUs, summing to 5.4 min.", "r²SCAN+U single point, 7 runs (spin-polarised, cell with vacuum): from 15 s (40 atoms, 6 k-points) to 71 s (100 atoms, 12 k-points) on 16 vCPUs (AMD EPYC), summing to 4.3 min.", "r²SCAN+U single point (20 atoms, 45 k-points, spin-polarised): 18 s on 4 vCPUs (AMD EPYC).", "r²SCAN+U single point with band energies, 3 runs (spin-polarised, cell with vacuum): from 93 s (60 atoms, 12 k-points, bands at 29 k-points) to 3.2 min (100 atoms, 9 k-points, bands at 20 k-points) on 16 vCPUs (AMD EPYC), summing to 7.4 min.", "r²SCAN+U single point with band energies, 2 runs (20 atoms, bands at 1 k-point, spin-polarised): 12 s (30 k-points) and 17 s (36 k-points) on 4 vCPUs (AMD EPYC).", "HSE06 single point with band energies (20 atoms, 30 k-points, bands at 2 k-points, spin-polarised): 49 s on 16 vCPUs (AMD EPYC).", "HSE06 single point, 3 runs (spin-polarised, cell with vacuum): from 58 s (40 atoms, 6 k-points) to 4.1 min (60 atoms, 6 k-points) on 16 vCPUs (AMD EPYC), summing to 6.4 min.", "Together these used 12 vCPU-hours and 4 s of an H100.", "These runs were for 3 cuts of its faces together."]}}